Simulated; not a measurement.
{"series": "Ions by the loss of O from VO(NH2)ₙ, in the gas", "what_changes": "the number of NH2 ligands, n", "about": "These values are gathered from the members' own records, and the series may have further members that aren't given here. A pair of members is compared in the methods that have both. The methods disagree on it if two put it in opposite orders, each by more than any stated margin, and it's otherwise too close to tell if one is within that margin. Signs are counted likewise. A percentage is null where the mean size is within the margin. Agreement between methods doesn't show that they're right.", "quantities": [{"quantity": "the threshold at 0 K of dissociative attachment, with the electron on what is lost, in eV", "methods_and_checks": ["A threshold is the least energy that an electron has to bring for the parts at rest, with no barrier or resonance calculated, and a negative one means that the step gives out energy. Single points in PySCF, in a triple-zeta basis with diffuse functions (quadruple zeta for CCSD(T)), on ωB97X-D3(BJ) structures, with a shared spin–orbit shift and, unless the value is vertical, zero-point energy. A member may never have been made. Each ion has the lowest form that any start reached. Other isomers weren't searched for, and may lie lower. Thresholds of attachment aren't checked against measurements."], "members": [{"member": "e⁻ + VO → V + O⁻", "note": "The methods disagree on the spin of V: the sextet is lower in PBE0-D3(BJ) and r²SCAN-D4, by up to 0.53 eV. The relaxed V is taken as the quartet in every method. ωB97M-V is 0.52 eV from CCSD(T) for this value, so the main value is unsure. Its own record has more doubts.", "ωB97M-V": 4.58, "PBE0-D3(BJ)": 5.23, "r²SCAN-D4": 5.64, "B2GP-PLYP-D3(BJ)": 5.06, "CCSD(T)": 5.1}, {"member": "e⁻ + VO(NH2) → V(NH2) + O⁻", "note": "ωB97M-V is 0.46 eV from CCSD(T) for this value, so the main value is unsure. CCSD(T) is unsure, since its triples move it by 0.69 eV for this value.", "ωB97M-V": 4.69, "PBE0-D3(BJ)": 4.6, "r²SCAN-D4": 4.85, "B2GP-PLYP-D3(BJ)": 5.12, "CCSD(T)": 5.14}, {"member": "e⁻ + VO(NH2)2 → V(NH2)2 + O⁻", "note": "ωB97M-V is 0.68 eV from CCSD(T) for this value, so the main value is unsure. CCSD(T) is unsure, since its triples move it by 1.05 eV for this value.", "ωB97M-V": 4.91, "PBE0-D3(BJ)": 5.0, "r²SCAN-D4": 5.52, "B2GP-PLYP-D3(BJ)": 5.62, "CCSD(T)": 5.6}, {"member": "e⁻ + VO(NH2)3 → V(NH2)3 + O⁻", "note": "ωB97M-V is 0.90 eV from CCSD(T) for this value, so the main value is unsure. CCSD(T) is unsure, since its triples move it by 1.37 eV for this value.", "ωB97M-V": 4.43, "PBE0-D3(BJ)": 4.62, "r²SCAN-D4": 5.32, "B2GP-PLYP-D3(BJ)": 5.67, "CCSD(T)": 5.33}], "agreement": {"margin": 0.05, "all methods": {"on_each_member's_sign": {"agree": 4, "disagree": 0}, "on_each_pair's_order": {"agree": 1, "disagree": 4, "too_close_to_tell": 1}}, "PBE0-D3(BJ) against ωB97M-V": {"on_each_member's_sign": {"agree": 4, "disagree": 0}, "on_each_pair's_order": {"agree": 3, "disagree": 2, "too_close_to_tell": 1}, "mean_difference": 0.21, "mean_absolute_difference_as_percent_of_the_mean_size": 5.5, "mean_absolute_difference_in_changes_between_members_as_percent_of_their_mean_size": 149.7}, "r²SCAN-D4 against ωB97M-V": {"on_each_member's_sign": {"agree": 4, "disagree": 0}, "on_each_pair's_order": {"agree": 3, "disagree": 3}, "mean_difference": 0.68, "mean_absolute_difference_as_percent_of_the_mean_size": 14.6, "mean_absolute_difference_in_changes_between_members_as_percent_of_their_mean_size": 192.3}, "B2GP-PLYP-D3(BJ) against ωB97M-V": {"on_each_member's_sign": {"agree": 4, "disagree": 0}, "on_each_pair's_order": {"agree": 3, "disagree": 2, "too_close_to_tell": 1}, "mean_difference": 0.715, "mean_absolute_difference_as_percent_of_the_mean_size": 15.4, "mean_absolute_difference_in_changes_between_members_as_percent_of_their_mean_size": 171.6}, "CCSD(T) against ωB97M-V": {"on_each_member's_sign": {"agree": 4, "disagree": 0}, "on_each_pair's_order": {"agree": 3, "disagree": 2, "too_close_to_tell": 1}, "mean_difference": 0.64, "mean_absolute_difference_as_percent_of_the_mean_size": 13.8, "mean_absolute_difference_in_changes_between_members_as_percent_of_their_mean_size": 98.1}}}, {"quantity": "the threshold at 0 K of dissociative ionisation, in eV", "methods_and_checks": ["A threshold is the least energy that an electron has to bring for the parts at rest, with no barrier or resonance calculated, and a negative one means that the step gives out energy. Single points in PySCF, in a triple-zeta basis with diffuse functions (quadruple zeta for CCSD(T)), on ωB97X-D3(BJ) structures, with a shared spin–orbit shift and, unless the value is vertical, zero-point energy. A member may never have been made. Each ion has the lowest form that any start reached. Other isomers weren't searched for, and may lie lower. The check that follows covers only the members that are marked as within it. On 16 measured thresholds of dissociative ionisation (of halomethanes, three hydrides and three carbonyls), ωB97M-V is off by a mean of 0.25 eV (2.1%), which passes the limit of 3% that was set beforehand, as do its trends."], "members": [{"member": "e⁻ + VO → V⁺ + O + 2 e⁻", "note": "ωB97M-V is 0.68 eV from CCSD(T) for this value, so the main value is unsure. CCSD(T) is unsure, since its triples move it by 1.03 eV for this value.", "ωB97M-V": 12.68, "PBE0-D3(BJ)": 12.96, "r²SCAN-D4": 13.5, "B2GP-PLYP-D3(BJ)": 13.12, "CCSD(T)": 13.35}, {"member": "e⁻ + VO(NH2) → V(NH2)⁺ + O + 2 e⁻", "note": "ωB97M-V is 0.45 eV from CCSD(T) for this value, so the main value is unsure. CCSD(T) is unsure, since its triples move it by 0.86 eV for this value.", "ωB97M-V": 12.64, "PBE0-D3(BJ)": 12.6, "r²SCAN-D4": 13.03, "B2GP-PLYP-D3(BJ)": 12.96, "CCSD(T)": 13.09}, {"member": "e⁻ + VO(NH2)2 → V(NH2)2⁺ + O + 2 e⁻", "note": "ωB97M-V is 0.53 eV from CCSD(T) for this value, so the main value is unsure. CCSD(T) is unsure, since its triples move it by 0.89 eV for this value.", "ωB97M-V": 13.35, "PBE0-D3(BJ)": 13.26, "r²SCAN-D4": 13.74, "B2GP-PLYP-D3(BJ)": 13.88, "CCSD(T)": 13.88}, {"member": "e⁻ + VO(NH2)3 → V(NH2)3⁺ + O + 2 e⁻", "note": "ωB97M-V is 0.58 eV from CCSD(T) for this value, so the main value is unsure. CCSD(T) is unsure, since its triples move it by 0.96 eV for this value.", "ωB97M-V": 12.94, "PBE0-D3(BJ)": 12.89, "r²SCAN-D4": 13.42, "B2GP-PLYP-D3(BJ)": 13.74, "CCSD(T)": 13.51}], "agreement": {"margin": 0.05, "all methods": {"on_each_member's_sign": {"agree": 4, "disagree": 0}, "on_each_pair's_order": {"agree": 4, "disagree": 1, "too_close_to_tell": 1}}, "PBE0-D3(BJ) against ωB97M-V": {"on_each_member's_sign": {"agree": 4, "disagree": 0}, "on_each_pair's_order": {"agree": 4, "disagree": 1, "too_close_to_tell": 1}, "mean_difference": 0.025, "mean_absolute_difference_as_percent_of_the_mean_size": 0.9, "mean_absolute_difference_in_changes_between_members_as_percent_of_their_mean_size": 46.9}, "r²SCAN-D4 against ωB97M-V": {"on_each_member's_sign": {"agree": 4, "disagree": 0}, "on_each_pair's_order": {"agree": 4, "disagree": 1, "too_close_to_tell": 1}, "mean_difference": 0.52, "mean_absolute_difference_as_percent_of_the_mean_size": 4.0, "mean_absolute_difference_in_changes_between_members_as_percent_of_their_mean_size": 57.7}, "B2GP-PLYP-D3(BJ) against ωB97M-V": {"on_each_member's_sign": {"agree": 4, "disagree": 0}, "on_each_pair's_order": {"agree": 5, "disagree": 0, "too_close_to_tell": 1}, "mean_difference": 0.523, "mean_absolute_difference_as_percent_of_the_mean_size": 4.0, "mean_absolute_difference_in_changes_between_members_as_percent_of_their_mean_size": 64.0}, "CCSD(T) against ωB97M-V": {"on_each_member's_sign": {"agree": 4, "disagree": 0}, "on_each_pair's_order": {"agree": 5, "disagree": 0, "too_close_to_tell": 1}, "mean_difference": 0.555, "mean_absolute_difference_as_percent_of_the_mean_size": 4.3, "mean_absolute_difference_in_changes_between_members_as_percent_of_their_mean_size": 29.3}}}, {"quantity": "the threshold at 0 K of dissociative attachment, with the electron on what remains, in eV", "methods_and_checks": ["A threshold is the least energy that an electron has to bring for the parts at rest, with no barrier or resonance calculated, and a negative one means that the step gives out energy. Single points in PySCF, in a triple-zeta basis with diffuse functions (quadruple zeta for CCSD(T)), on ωB97X-D3(BJ) structures, with a shared spin–orbit shift and, unless the value is vertical, zero-point energy. A member may never have been made. Each ion has the lowest form that any start reached. Other isomers weren't searched for, and may lie lower. Thresholds of attachment aren't checked against measurements."], "members": [{"member": "e⁻ + VO → V⁻ + O", "note": "ωB97M-V is 0.52 eV from CCSD(T) for this value, so the main value is unsure. CCSD(T) is unsure, since its triples move it by 0.76 eV for this value.", "ωB97M-V": 5.6, "PBE0-D3(BJ)": 5.8, "r²SCAN-D4": 6.22, "B2GP-PLYP-D3(BJ)": 6.11, "CCSD(T)": 6.12}, {"member": "e⁻ + VO(NH2) → V(NH2)⁻ + O", "note": "CCSD(T) is unsure, since its triples move it by 0.73 eV for this value.", "ωB97M-V": 5.54, "PBE0-D3(BJ)": 5.53, "r²SCAN-D4": 5.96, "B2GP-PLYP-D3(BJ)": 5.91, "CCSD(T)": 5.8}, {"member": "e⁻ + VO(NH2)2 → V(NH2)2⁻ + O", "note": "The methods disagree on the spin of V(NH2)2⁻: the triplet is lower in ωB97M-V, by up to 0.06 eV. The relaxed V(NH2)2⁻ is taken as the quintet in every method. ωB97M-V is 0.53 eV from CCSD(T) for this value, so the main value is unsure. Its own record has more doubts.", "ωB97M-V": 6.15, "PBE0-D3(BJ)": 6.03, "r²SCAN-D4": 6.72, "B2GP-PLYP-D3(BJ)": 6.76, "CCSD(T)": 6.69}, {"member": "e⁻ + VO(NH2)3 → V(NH2)3⁻ + O", "note": "ωB97M-V is 0.86 eV from CCSD(T) for this value, so the main value is unsure. CCSD(T) is unsure, since its triples move it by 1.72 eV for this value.", "ωB97M-V": 5.39, "PBE0-D3(BJ)": 5.55, "r²SCAN-D4": 6.5, "B2GP-PLYP-D3(BJ)": 6.57, "CCSD(T)": 6.25}], "agreement": {"margin": 0.05, "all methods": {"on_each_member's_sign": {"agree": 4, "disagree": 0}, "on_each_pair's_order": {"agree": 4, "disagree": 2}}, "PBE0-D3(BJ) against ωB97M-V": {"on_each_member's_sign": {"agree": 4, "disagree": 0}, "on_each_pair's_order": {"agree": 5, "disagree": 0, "too_close_to_tell": 1}, "mean_difference": 0.0575, "mean_absolute_difference_as_percent_of_the_mean_size": 2.2, "mean_absolute_difference_in_changes_between_members_as_percent_of_their_mean_size": 48.3}, "r²SCAN-D4 against ωB97M-V": {"on_each_member's_sign": {"agree": 4, "disagree": 0}, "on_each_pair's_order": {"agree": 4, "disagree": 2}, "mean_difference": 0.68, "mean_absolute_difference_as_percent_of_the_mean_size": 12.0, "mean_absolute_difference_in_changes_between_members_as_percent_of_their_mean_size": 90.6}, "B2GP-PLYP-D3(BJ) against ωB97M-V": {"on_each_member's_sign": {"agree": 4, "disagree": 0}, "on_each_pair's_order": {"agree": 4, "disagree": 2}, "mean_difference": 0.668, "mean_absolute_difference_as_percent_of_the_mean_size": 11.8, "mean_absolute_difference_in_changes_between_members_as_percent_of_their_mean_size": 108.1}, "CCSD(T) against ωB97M-V": {"on_each_member's_sign": {"agree": 4, "disagree": 0}, "on_each_pair's_order": {"agree": 4, "disagree": 2}, "mean_difference": 0.545, "mean_absolute_difference_as_percent_of_the_mean_size": 9.6, "mean_absolute_difference_in_changes_between_members_as_percent_of_their_mean_size": 77.8}}}]}